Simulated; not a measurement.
{"formula": "ZrRh2Cu", "space_group": "P4/mmm", "property": "Bader charges", "method": {"name": "r²SCAN, with Bader's analysis of the density", "program": "our DFT code", "known_error": "In our tests on over 100 crystals, our DFT code's and VASP's mean charges of an element differed by 0.01 e in the median, and by about 0.3 e at most, in perchlorates, where our DFT code's match a calculation with all the electrons."}, "notes": ["A Bader charge is not an oxidation state: in a salt it's usually smaller, and in an alloy it also counts how the atoms share the space.", "Our own script averages the atoms' charges, and gives any maximum of the density on a bond between two like atoms of a non-metal or metalloid to those atoms.", "Electrons between the atoms, as in an electride, count as an atom's unless the density has a maximum there."], "values": {"mean_charges_e": {"Zr": 1.71, "Rh": -0.79, "Cu": -0.12}, "mean_basin_volumes_Å3": {"Zr": 12.0, "Rh": 17.3, "Cu": 12.4}}, "structure": {"cell": {"a": 4.015, "c": 3.662}, "sites": [["Zr", "1a", 0, 0, 0], ["Rh", "2e", 0, 0.5, 0.5], ["Cu", "1c", 0.5, 0.5, 0]], "relaxed_in": "r²SCAN", "starting_structure": "a calculated one from the Alexandria database"}, "ground_state": {"method": "r²SCAN", "program": "our DFT code", "energy_above_hull_meV_per_atom": 0, "magnetic_order": "none"}, "run_times": {"this_property": ["Our DFT code, r²SCAN single point with Bader charges (4 atoms, 3,528 k-points): 36 s on 4 vCPUs (AMD EPYC)."]}}